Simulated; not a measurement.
{"formula": "NdP5O14", "space_group": "Pmna", "property": "relaxed structure and formation energy", "method": {"name": "r²SCAN", "program": "our DFT code", "known_error": "On compounds of trivalent lanthanides with 4f in the core in our tests, it missed measured volumes by 1.5% and five formation enthalpies by 0.1 eV per atom on average. Its competing phases and elements may have used any of our builds. Put on one zero, their energies agreed within 0.13 meV per atom in nine of ten, but about one magnetic run in fifty ended in another state."}, "notes": ["A learned potential took the relaxation's first steps, and DFT finished it. No distortion of lower symmetry was looked for, except any that an order of spins or orbitals brings, so the crystal may be unstable against one.", "The hull is built from a list of measured and predicted phases of these elements, in the same method. Most of those were relaxed by a learned potential and then loosely by DFT, which in a few left the potential's cell as it was.", "A label such as P1 counts that element's sites, in the structure's order.", "The formation energy is relative to double hcp Nd, black P (measured enthalpies usually start from red P or else from white P, which lies higher) and O₂ molecules.", "Nd is calculated as trivalent, with its 4f electrons held in the core, so their moment and levels are left out. Its PAW file is pslibrary's, regenerated with an added f projector that was set by agreement with VASP.", "Holding 4f in the core leaves false steps in formation energy from one lanthanide to the next. In our tests against measurement, and relative to La₂O₃, the sesquioxides in plain r²SCAN are bound too weakly by 0.4 eV for each Pr, 0.25 for Nd and 0.1 for Sm, and too strongly by up to 0.1 for Tb to Er and 0.2 for Tm. Gd's and Lu's, with 4f in the valence, are 0.15 and 0.2 too weak on that scale. The steps are smaller in alloys. The energy above the hull mostly cancels these steps. A frozen 4f shell overstates the lanthanides' contraction. In our r²SCAN tests against measured cells, insulators' volumes were typically 2% too large with Pr or Nd and 1 to 2% too small with Dy to Tm, against 0.5% too large with Y, La or Lu.", "The gap in r²SCAN is usually too narrow, but the 4f levels that are left out, above all Pr's and Tb's, can really lie inside a wide gap, and make the real one narrower still."], "values": {"formation_energy_eV_per_atom": -2.533, "energy_above_hull_meV_per_atom": 0, "band_gap_eV": 6.3, "gap_is_direct": true, "least_direct_gap_eV": 6.3, "density_g_per_cm3": 3.32, "volume_Å3_per_atom": 13.07, "magnetic_order_without_4f_moments": "none", "dimensions_of_bonding": 3, "is_polar": false, "nearest_neighbours_Å": {"P–O": 1.46, "Nd–O": 2.41}, "neighbours": {"Nd": "8 O at 2.41 to 2.52 Å [NdO₈ square antiprism]", "P1, P2, P3 and P4": "4 O at 1.46 to 1.62 Å", "O1, O2, O4, O5 and O6": "1 P at 1.46 to 1.48 Å and 1 Nd at 2.41 to 2.52 Å", "O3, O7 and O8": "2 P at 1.56 to 1.62 Å (132 to 142° apart)"}, "lowest_mixture_of_other_formulas": [{"formula": "NdP3O9", "space_group": "C222_1", "share_of_atoms": 0.65, "formation_energy_eV_per_atom": -2.713, "structure_is_from": "the Materials Project"}, {"formula": "P2O5", "space_group": "Pnma", "share_of_atoms": 0.35, "formation_energy_eV_per_atom": -2.118, "structure_is_from": "the Materials Project"}], "energy_above_that_mixture_meV_per_atom": -29}, "measured": ["Measured at 290 K, in space group P2_1/c: a = 8.758 Å, b = 8.994 Å, c = 13.026 Å and β = 90.51° (Cramer and Cole, Journal of Solid State Chemistry, 2018; COD 1560957). The relaxed volume is 1.9% larger. The relaxed crystal is more symmetric than the measured one: its cell's shape differs by strains of up to 0.5%, and its atoms are displaced by up to 0.23 Å.", "The calculation began from the structure of COD 1560968 (Cramer and Cole, Journal of Solid State Chemistry, 2018, doi:10.1016/j.jssc.2018.07.020).", "Measured on NdP5O14 (monoclinic I, P21/c): density 3.5 g/cm³.", "Measured on NdP5O14 (P21/c): density 3.408 g/cm³ (single crystal).", "Measured on NdP5O14 (monoclinic I, P21/c): density 3.37 g/cm³ (from lattice constants).", "Measured on NdP5O14 (P21/c): volume 12.83 Å³/atom (270 K, diffraction).", "Measured on NdP5O14 (P21/c): volume 12.80 Å³/atom (150 K, diffraction).", "Measured on NdP5O14 (P21/c): volume 12.80 Å³/atom (120 K, diffraction)."], "structure": {"cell": {"a": 13.096, "b": 8.821, "c": 9.053}, "sites": [["Nd", "4h", 0, 0.223, 0.1903], ["P", "4e", 0.2042, 0, 0], ["P", "4f", 0.1743, 0.5, 0], ["P", "4h", 0, 0.1856, 0.754], ["P", "8i", 0.1642, 0.2638, 0.5504], ["O", "4h", 0, 0.0327, 0.6866], ["O", "4h", 0, 0.2097, 0.9152], ["O", "8i", 0.0938, 0.2854, 0.6886], ["O", "8i", 0.1129, 0.2736, 0.4069], ["O", "8i", 0.1197, 0.4187, 0.1184], ["O", "8i", 0.1507, 0.0872, 0.1155], ["O", "8i", 0.2172, 0.1091, 0.5865], ["O", "8i", 0.2462, 0.3876, 0.5828]], "relaxed_in": "r²SCAN", "before_relaxation": {"source": "a measured one from the Crystallography Open Database", "space_group": "Pmna", "cell": {"a": 12.95, "b": 8.806, "c": 8.95}, "sites": [["Nd", "4h", 0, 0.2227, 0.1899], ["P", "4e", 0.2037, 0, 0], ["P", "4f", 0.1745, 0.5, 0], ["P", "4h", 0, 0.1864, 0.7531], ["P", "8i", 0.1652, 0.2642, 0.5499], ["O", "4h", 0, 0.0334, 0.6863], ["O", "4h", 0, 0.2102, 0.9146], ["O", "8i", 0.0936, 0.286, 0.6872], ["O", "8i", 0.1131, 0.2759, 0.4078], ["O", "8i", 0.1191, 0.4187, 0.1182], ["O", "8i", 0.1495, 0.0862, 0.1165], ["O", "8i", 0.2173, 0.1135, 0.5844], ["O", "8i", 0.2479, 0.3865, 0.5811]]}}, "notes_on_the_results": {"notes": ["Through its 8 O, Nd shares corners with 8 P. Through their 4 O, P1 to P3 each share corners with 2 Nd and 2 P (P–O–P 132 to 142°). Through its 4 O, P4 shares corners with 1 Nd and 3 P (P–O–P 132 to 142°).", "Another structure of this formula, a measured one (COD 1560957) in space group P2_1/c, is level with the crystal, and has nearly the same volume.", "The relaxed crystal is itself among the listed phases, one from the Materials Project, and the Materials Project or the COD lists a sample in its space group.", "No moments survive from a start with parallel spins.", "The band gap is direct, at Γ."]}, "run_times": {"relaxation_and_ground_state": ["The learned potential PET-OMat, first guess at the structure, which DFT may not use (80 atoms): 13 s on 4 vCPUs (Intel Xeon).", "Our DFT code, r²SCAN single point, 2 runs (80 atoms): 15 s (36 k-points) and 27 s (12 k-points, spin-polarised) on 16 vCPUs.", "Our DFT code, r²SCAN relaxation (80 atoms, 12 k-points, 7 steps): 25 s on 16 vCPUs (Intel Xeon).", "Our DFT code, r²SCAN single point with band energies, 2 runs (80 atoms, 12 k-points): 10 s (bands at 4 k-points) and 55 s (bands at 47 k-points) on 16 vCPUs (AMD EPYC).", "Together these used 36 vCPU-minutes."]}}